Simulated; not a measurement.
{"title": "Dissociative adsorption, on bare Mo(110): N₂H₄ dissociates at a bond to H", "sort": "dissociative adsorption", "process": "Steps of this sort occur in chemical vapour and atomic layer deposition. These molecules and this surface are one of many combinations that were calculated for comparison, and need not be a working process.", "equation": "N₂H₄ → NHNH₂* + H*", "notation": "A star marks what is bound to the surface.", "surface": "bare Mo(110)", "molecules": ["N₂H₄, hydrazine"], "series": [{"series": "on several surfaces: N₂H₄ dissociates at a bond to H", "what_changes": "the surface", "here": "bare Mo(110)"}, {"series": "on bare Mo(110): HY dissociates at a bond to H", "what_changes": "the molecule HY", "here": "N₂H₄"}], "method": {"slab": "The slab was cut from the bulk crystal, with 4 atomic layers. The lowest 2 are held at the bulk's places. The cell has r²SCAN+rVV10's own lattice constants. For this record DFT relaxed all but the 32 held atoms of the slab's 64 (Mo₆₄), in a periodic cell of 10.89 by 10.89 Å at 109° (1.12 nm²) that is 22.5 Å high.", "dft": "Plane-wave PAW DFT in our DFT code, with a cutoff of 510 eV (around which the plane waves fade out), a 3×3 mesh of k-points centred on Γ, Gaussian smearing of 0.2 eV and a dipole correction. Each gas is one molecule in a box, at the same cutoff. Structures were converged on r²SCAN+rVV10's own forces, to 0.03 eV/Å unless a doubt says otherwise, by our optimiser, in which a learned potential only chooses the next point. Each energy is then a single point with a search for lower electronic states, magnetic ones included. The values in rev-vdW-DF2 and RPBE are such single points on r²SCAN+rVV10's structures, and not those methods' own minima or saddles. RPBE has no dispersion term, so can put a state that dispersion binds, as it does a large adsorbed molecule, far too high.", "search": "Paths were searched with the potential PET-MAD (PET-MAD-S 1.6, learned from r²SCAN without spin), with D3(BJ) added. From 2 choices of reacting atoms it relaxed 224 poses with the bonds half made, tried to climb from 32 of them to saddles, and drove the bonds from 20 other starts, and found 52 paths, repeats included. The choices were of these sorts: over one Mo atom; with the molecule's H brought to a Mo atom bonded to ten Mo, and its N to a Mo atom bonded to ten Mo. A second learned potential made 171 further searches for saddles and relaxed 200 poses of the adsorbed gas. 6 of the lowest paths were then tried in DFT. The record gives one that runs downhill from the gas if there is one, and otherwise the lowest, preferring those without side reactions. Each saddle has a negative curvature in DFT, and was followed down on both sides. A lower path, or another reaction altogether, may exist. Any barrier between the gas and the path's start wasn't searched for in DFT.", "zero_point_terms": "They are harmonic, from the vibrations of 7 atoms at and around the reacting bonds, with all the others held. Each is for r²SCAN+rVV10's own states, and needn't suit a method whose value is between others.", "warnings": "The optimiser's points go through the program's interface for dynamics, which can warn of a trajectory's energy whenever the search jumps to an unrelated structure. A real change of electronic state at a given structure shows against its single point, and is then listed as a doubt."}, "known_errors": ["This sort of step missed our check against measurements. Against 10 barriers from the gas to the dissociation of H₂, CH₄ and NH₃ on elemental metals, derived from experiments, r²SCAN+rVV10 was off by 0.34 eV on average (55% of their mean size), and too low in 9. Of 24 differences over 0.3 eV between those cases, r²SCAN+rVV10 had the right sign in 24, and was off by 0.26 eV (35%) on average. Most of the references are for a rigid face, where ours relaxes. That of H₂ on Ru is on the way in from the gas, where ours is a later saddle. No precursor was checked.", "In 97 random steps of this kind, searched with one potential, a second search with twice the tries found a path more than 0.1 eV lower, or one with no barrier, in 16, where barriers averaged 0.9 eV. Three slower ones hadn't ended, and neither search can find a mechanism that wasn't among its routes.", "On our structures, mostly of non-metals, VASP's single points repeated 133 of r²SCAN+rVV10's barriers to 0.008 eV on average (1% of their mean size), and 159 reaction energies to 0.012 eV (1%). A finer k-mesh moved such values by under 0.01 eV on average (under 1%), and by 0.17 eV at most.", "Energies are electronic ones, extrapolated to no smearing, with no zero-point, thermal or entropy terms and no spin–orbit coupling. They hold for this slab and coverage, and the slab's size wasn't varied for this case."], "reacting_bonds": {"site_and_mechanism": "over one Mo atom", "bonds_to_break": ["H67–N65"], "pairs_that_the_search_drew_together": ["H67–Mo52", "N65–Mo52"]}, "outcome": "One saddle was found on the path.", "values": [{"quantity": "barrier", "definition": "The energy of the saddle less that of the path's start.", "eV": {"r²SCAN+rVV10": 0.6, "rev-vdW-DF2": 0.58, "RPBE": 0.7}, "agreement": "The slab's 2 methods with dispersion span 0.02 eV, or 3% of r²SCAN+rVV10's value.", "zero_point_term_to_add_eV": {"r²SCAN+rVV10": -0.18}}, {"quantity": "saddle's energy from the gas", "definition": "The energy of the saddle less that of the reactants apart. It's negative where the saddle lies below the gas's level.", "eV": {"r²SCAN+rVV10": -1.29, "rev-vdW-DF2": -1.16, "RPBE": -0.22}, "agreement": "The slab's 2 methods with dispersion agree on the sign, and span 0.13 eV, or 10% of r²SCAN+rVV10's value. RPBE, without dispersion, has the same sign as r²SCAN+rVV10.", "zero_point_term_to_add_eV": {"r²SCAN+rVV10": -0.11}}, {"quantity": "reverse barrier", "definition": "The energy of the saddle less that of the path's end.", "eV": {"r²SCAN+rVV10": 1.92, "rev-vdW-DF2": 1.83, "RPBE": 1.8}, "agreement": "The slab's 2 methods with dispersion span 0.09 eV, or 5% of r²SCAN+rVV10's value.", "zero_point_term_to_add_eV": {"r²SCAN+rVV10": -0.03}}, {"quantity": "adsorption energy", "definition": "The energy of the path's start less that of the reactants apart. It's negative where the gas binds, before it reacts. Only places near the reacting sites were searched.", "eV": {"r²SCAN+rVV10": -1.89, "rev-vdW-DF2": -1.74, "RPBE": -0.92}, "agreement": "The slab's 2 methods with dispersion agree on the sign, and span 0.15 eV, or 8% of r²SCAN+rVV10's value. RPBE, without dispersion, has the same sign as r²SCAN+rVV10.", "zero_point_term_to_add_eV": {"r²SCAN+rVV10": 0.08}}, {"quantity": "reaction energy", "definition": "The energy of the path's end less that of the reactants apart. It's negative where the step releases energy. The product is the minimum in which this path ends, and may not be the lowest.", "eV": {"r²SCAN+rVV10": -3.22, "rev-vdW-DF2": -2.99, "RPBE": -2.02}, "agreement": "The slab's 2 methods with dispersion agree on the sign, and span 0.23 eV, or 7% of r²SCAN+rVV10's value. RPBE, without dispersion, has the same sign as r²SCAN+rVV10.", "zero_point_term_to_add_eV": {"r²SCAN+rVV10": -0.08}}], "rate_constants": {"about": "log₁₀ of rates in s⁻¹ over one saddle at one site, by harmonic transition-state theory. Each takes its method's energies, and r²SCAN+rVV10's quantum vibrations of the atoms that the zero-point terms cover, with those under 50 cm⁻¹ raised to that. The spread is that of the methods with dispersion. It isn't the whole error, since tunnelling, other paths, anharmonic motion and the other atoms' entropy are left out. None is given where a barrier is too low for the theory, or from a molecule that the method binds by under 3kT. They haven't been checked against measurements, and aren't rates of growth or etching.", "tables": [{"of": "From the path's start over the saddle. The molecule can desorb instead, so this doesn't rank gases by how readily they react.", "rates": [{"celsius": 100, "log10_per_second": {"r²SCAN+rVV10": 7.0, "rev-vdW-DF2": 7.2, "RPBE": 5.6}, "spread_in_decades": 0.2}, {"celsius": 200, "log10_per_second": {"r²SCAN+rVV10": 8.2, "rev-vdW-DF2": 8.4, "RPBE": 7.1}, "spread_in_decades": 0.2}, {"celsius": 300, "log10_per_second": {"r²SCAN+rVV10": 9.0, "rev-vdW-DF2": 9.1, "RPBE": 8.1}, "spread_in_decades": 0.1}, {"celsius": 400, "log10_per_second": {"r²SCAN+rVV10": 9.6, "rev-vdW-DF2": 9.7, "RPBE": 8.8}, "spread_in_decades": 0.1}]}, {"of": "Backwards from the path's end over the saddle.", "rates": [{"celsius": 100, "log10_per_second": {"r²SCAN+rVV10": -12.5, "rev-vdW-DF2": -11.3, "RPBE": -10.9}, "spread_in_decades": 1.2}, {"celsius": 200, "log10_per_second": {"r²SCAN+rVV10": -7.0, "rev-vdW-DF2": -6.0, "RPBE": -5.7}, "spread_in_decades": 1.0}, {"celsius": 300, "log10_per_second": {"r²SCAN+rVV10": -3.4, "rev-vdW-DF2": -2.6, "RPBE": -2.4}, "spread_in_decades": 0.8}, {"celsius": 400, "log10_per_second": {"r²SCAN+rVV10": -0.9, "rev-vdW-DF2": -0.2, "RPBE": 0.0}, "spread_in_decades": 0.7}]}]}, "notes": ["A separate search over sites and conformers found no product of this equation alone that lies more than 0.05 eV below this path's."], "states": {"about": "All of these are r²SCAN+rVV10's, unless a key names another method. An atom's number is its place in the cell, and a bonded neighbour is any atom within about 1.3 times the sum of the covalent radii, which at a saddle can be a mere contact. Energies count from the surface before the step, with any arriving gas far away. An imaginary wavenumber is from DFT's curvature along a direction that the optimiser's model gave, so its size is a lower limit. Stiff vibrations are the harmonic ones above 1300 cm⁻¹, of the atoms around the reacting bonds alone. Where a molecule has no bound empty level, its LUMO is a state of its box. A d band's centre is taken from 10 eV below the Fermi level to 5 eV above. The dipole is the whole cell's, and is positive where its positive end is on top.", "in_order": [{"state": "the surface before the step", "is": "a minimum", "bonded_neighbours_Å": {"Mo52": "10 Mo at 2.65 to 3.14"}, "bader_charges_e": {"Mo52": -0.07}, "work_function_eV": 4.74, "d_band_centres_from_the_fermi_level_eV": {"Mo52": -0.34}, "dipole_e_Å": 0.08}, {"state": "the arriving gas", "is": "a molecule of N₂H₄", "lengths_Å": {"H67–N65": 1.02}, "stiff_vibrations_per_cm": [1305, 1338, 1673, 1686, 3441, 3453, 3547, 3556], "bonded_neighbours_Å": {"N65": "H68 1.01, H67 1.02, N66 1.43", "H67": "N65 1.02"}, "bader_charges_e": {"N65": -0.69, "H67": 0.33}, "homo_lumo_gap_eV": {"r²SCAN+rVV10": 5.77}}, {"state": "the path's start", "is": "a minimum", "energy_eV": -1.89, "lengths_Å": {"H67–N65": 1.02, "H67–Mo52": 2.91, "N65–Mo52": 3.35}, "stiff_vibrations_per_cm": [1371, 1587, 1596, 3366, 3372, 3459, 3466], "bonded_neighbours_Å": {"Mo52": "10 Mo at 2.59 to 3.19", "N65": "H68 1.02, H67 1.02, N66 1.46, Mo51 2.30", "H67": "N65 1.02"}, "bader_charges_e": {"Mo52": -0.12, "N65": -0.78, "H67": 0.4, "sum over the atoms from the gas": 0.05}, "work_function_eV": 3.61, "dipole_e_Å": 0.77, "other_bonds_since_the_reactants": "Mo51–N65 and Mo63–N66 formed"}, {"state": "the saddle", "is": "a saddle", "energy_eV": -1.29, "lengths_Å": {"H67–N65": 1.3, "H67–Mo52": 1.9, "N65–Mo52": 2.46}, "imaginary_wavenumber_per_cm": 1254, "stiff_vibrations_per_cm": [1311, 1584, 1632, 3353, 3383, 3483], "bonded_neighbours_Å": {"Mo52": "H67 1.90, N65 2.46, 10 Mo at 2.65 to 3.19", "N65": "H68 1.02, H67 1.30, N66 1.46, Mo51 2.24, Mo52 2.46", "H67": "N65 1.30, Mo52 1.90"}, "bader_charges_e": {"Mo52": 0.03, "N65": -0.79, "H67": 0.06, "sum over the atoms from the gas": -0.32}, "work_function_eV": 3.82, "dipole_e_Å": 0.63, "other_bonds_since_the_reactants": "Mo51–N65 and Mo63–N66 formed"}, {"state": "the path's end", "is": "a minimum", "energy_eV": -3.22, "lengths_Å": {"H67–N65": 2.9, "H67–Mo52": 1.93, "N65–Mo52": 2.21}, "stiff_vibrations_per_cm": [1345, 1599, 3368, 3429, 3463], "bonded_neighbours_Å": {"Mo52": "H67 1.93, N65 2.21, 10 Mo at 2.69 to 3.16", "N65": "H68 1.02, N66 1.45, Mo51 2.13, Mo52 2.21", "H67": "Mo52 1.93, Mo64 2.03, Mo49 2.05"}, "bader_charges_e": {"Mo52": 0.39, "N65": -0.88, "H67": -0.5, "sum over the atoms from the gas": -1.01}, "work_function_eV": 3.95, "dipole_e_Å": 0.55, "other_bonds_since_the_reactants": "Mo49–H67, Mo51–N65, Mo63–N66 and Mo64–H67 formed"}]}, "structures": {"about": "Positions in Å of the reacting groups and the atoms that hold them, with the vacuum along +z. The slab is periodic in its plane, so two bonded atoms may be printed a cell apart. The minima and saddles are r²SCAN+rVV10's.", "the path's start": "Mo49 3.62 5.15 12.59; Mo51 5.49 -0.04 12.68; Mo52 4.55 2.62 12.54; Mo63 2.68 0.04 12.67; Mo64 1.82 2.58 12.59; N65 4.77 0.20 14.85; N66 3.36 -0.17 14.84; H67 4.83 1.20 15.06; H68 5.29 -0.31 15.57; H69 2.84 0.36 15.54; H70 3.31 -1.16 15.08", "the saddle": "Mo49 3.62 5.14 12.59; Mo51 5.51 0.03 12.67; Mo52 4.51 2.56 12.60; Mo63 2.64 -0.02 12.62; Mo64 1.83 2.59 12.61; N65 4.56 0.95 14.47; N66 3.42 0.10 14.77; H67 3.77 1.96 14.24; H68 5.12 1.14 15.31; H69 2.78 0.54 15.43; H70 3.77 -0.78 15.15", "the path's end": "Mo49 3.62 5.11 12.61; Mo51 5.53 0.00 12.65; Mo52 4.52 2.53 12.69; Mo63 2.68 0.01 12.65; Mo64 1.76 2.63 12.59; N65 4.72 1.06 14.32; N66 3.45 0.49 14.73; H67 3.20 3.46 13.74; H68 5.31 1.25 15.13; H69 2.89 1.17 15.23; H70 3.61 -0.33 15.32"}, "run_times": ["search for the step's paths with the learned potential PET-MAD and D3(BJ) (70 atoms): 889 s on 16 vCPUs (AMD EPYC).", "first guesses at the step's saddles with the learned potential PET-MAD and D3(BJ) (70 atoms): 139 s on 16 vCPUs (Intel Xeon).", "searches for saddles and their ends with a learned potential, and not DFT, 3 runs (70 atoms): 25 to 102 s each on one shared H100.", "turning groups about their bonds, with no energies: 1 s on 4 vCPUs (AMD EPYC).", "relaxations with a learned potential, and not DFT, 2 runs (70 atoms): 32 to 47 s each on one shared H100.", "checks of the proposed structures with the learned potential PET-MAD and D3(BJ), 2 runs (70 atoms): 12 to 43 s each on 8 vCPUs (AMD EPYC).", "r²SCAN+rVV10 relaxation in our DFT code, with the learned potential PET-MAD choosing the steps, 9 runs (64 to 70 atoms): 86 to 281 s each on 16 vCPUs (AMD EPYC, AMD EPYC 9755, Intel Xeon).", "r²SCAN+rVV10 single point in our DFT code, with a search for lower electronic states, 12 runs (64 to 70 atoms): 374 to 1,455 s each on 16 vCPUs (AMD EPYC, AMD EPYC 9755, Intel Xeon).", "r²SCAN+rVV10 relaxation of a molecule in our DFT code, with the learned potential PET-MAD choosing the steps (6 atoms): 12 s on 8 vCPUs (AMD EPYC).", "r²SCAN+rVV10 single point of a molecule in our DFT code, with a search for lower electronic states (6 atoms): 12 s on 8 vCPUs (AMD EPYC).", "r²SCAN+rVV10 search for saddles and their ends in our DFT code, with the learned potential PET-MAD choosing the steps (70 atoms): 3,456 s on 16 vCPUs (AMD EPYC).", "search for the lowest product with the learned potential PET-MAD and D3(BJ) (70 atoms): 236 s on 16 vCPUs (AMD EPYC).", "rev-vdW-DF2 single point of a molecule in our DFT code, with a search for lower electronic states (6 atoms): 9 s on 8 vCPUs (AMD EPYC).", "RPBE single point of a molecule in our DFT code, with a search for lower electronic states (6 atoms): 5 s on 8 vCPUs (AMD EPYC).", "rev-vdW-DF2 single point in our DFT code, with a search for lower electronic states (64 atoms): 292 s on 16 vCPUs (AMD EPYC).", "RPBE single point in our DFT code, with a search for lower electronic states (64 atoms): 344 s on 16 vCPUs (AMD EPYC).", "rev-vdW-DF2 single points on 3 structures in our DFT code, with a search for lower electronic states (70 atoms): 822 s on 16 vCPUs (AMD EPYC).", "RPBE single points on 3 structures in our DFT code, with a search for lower electronic states (70 atoms): 1,524 s on 16 vCPUs (Intel Xeon).", "r²SCAN+rVV10 force constants by finite differences in our DFT code, 4 runs (64 to 70 atoms): 189 to 2,965 s each on 16 vCPUs (AMD EPYC, Intel Xeon).", "r²SCAN+rVV10 force constants by finite differences in our DFT code (6 atoms): 61 s on 8 vCPUs (AMD EPYC)."]}